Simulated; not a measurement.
{"formula": "Ti2PdPtGa2", "space_group": "P-6m2", "property": "magnetic moments under pressure", "method": {"name": "r²SCAN, from cells of slightly less and more volume with the shape and atoms relaxed, at 0 K", "program": "dft", "known_error": "In our tests of r²SCAN on three strongly magnetic metals, the net moment's fall with pressure was within 12% of the measured one in two of them, but three times too small in YFe₂, and in 29 crystals whose d ln m/d ln V was 1 or more, another meta-GGA found no magnetic order in half, and typically differed by a factor of two in the rest."}, "notes": ["The values leave out spin–orbit coupling.", "The remaining notes are on the crystal's structure and ground state.", "r²SCAN can give a metal moments that are too large, or that the real one lacks, and can choose the wrong order."], "values": {"log_moment_slope_with_log_volume": 3.14, "hydrostatic_bulk_modulus_GPa": 153}, "structure": {"cell": {"a": 4.371, "c": 5.531}, "sites": [["Ti", "2g", 0, 0, 0.2553], ["Pd", "1c", "1/3", "2/3", 0], ["Pt", "1f", "2/3", "1/3", 0.5], ["Ga", "1d", "1/3", "2/3", 0.5], ["Ga", "1e", "2/3", "1/3", 0]], "relaxed_in": "r²SCAN", "starting_structure": "a calculated one from the Open Quantum Materials Database"}, "ground_state": {"method": "r²SCAN", "program": "dft", "energy_above_hull_meV_per_atom": 5, "magnetic_order": "antiferromagnetic"}, "notes_on_the_results": {"notes": ["With 2% less and more volume (steps of 0.02 in ln V), and the shape and atoms relaxed, in the same magnetic order, the pressure changes by +3.19 and −2.92 GPa, which is a bulk modulus of 153 GPa. Each 1% of volume changes a by 0.22% and c by 0.56%.", "The integral of the spin density's size, which is 0.21 μB per atom, changes by −6.72% when squeezed and by +5.86% when stretched, so d ln m/d ln V is 3.14."]}, "run_times": {"this_property": ["r²SCAN relaxation in a fixed cell, 5 runs (12 atoms, 605 k-points, spin-polarised): from 21 s (1 step) to 39 s (3 steps) on 16 vCPUs (AMD EPYC), summing to 2.5 min."]}}